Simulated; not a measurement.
{"fragment": "CH2", "formula": "CH2", "covered_by": "CH3*, 7 in the cell, or 6.9 a nm²", "face": "Ru(0001)", "about": "Part of a network of reactions for the thermal atomic layer deposition of Ru on itself. The slab was cut from the crystal at rev-vdW-DF2's lattice (a = 2.711, c = 4.276 Å), and is 6.4 Å thick, with its lowest 50% of atoms held. In rev-vdW-DF2's tests of this slab with Cl, CO and an adatom, a finer k-mesh than the energies' moved an energy of adsorption by up to 0.01 eV (0.5%), a wider cell (where the site was the same) by 0.01 eV (0.6%), and more held layers by 0.07 eV (3.3%), where the percentages are of those energies' mean size.", "method": "Plane-wave PAW DFT in our DFT code. rev-vdW-DF2 made the structures and vibrations, from starts that learned potentials proposed, and r²SCAN+rVV10, optB88-vdW and RPBE are single points on those structures. optB88-vdW is close kin to rev-vdW-DF2, so their agreement shows little. RPBE has no dispersion, so it binds large fragments too weakly, to the slab and to each other. A star marks what is adsorbed. Energies are electronic, with no zero-point energy unless they say so. PET-MAD ran with D3 dispersion. The slab is Ru64, with its lowest 32 atoms held, in a cell of 1.02 nm² by 22.5 Å, with a dipole correction. Its k-mesh is 2×2 shifted for structures and 3×3 shifted for energies, which are extrapolated from a Gaussian smearing of 0.2 eV. Each energy had a search for lower electronic states. rev-vdW-DF2's also tested for a magnet, and the other methods have spin only where it found one. In a bond or a structure the slab's atoms are marked (s) and the layer's (l), and z is from the slab's highest atom under the layer alone. Atoms count as bonded within 1.22 times the sum of their covalent radii plus 0.1 Å, and hollows of different stacking aren't told apart. Wavenumbers are with the slab held still, so by the reduced mass the stretch of a bond to one of its atoms is too low, by up to about half where that atom is much the lighter. The layer is held still too, so the stretch of a heavy atom's bond to one of its light atoms can be several times too low. The layer's copies are spectators, and whatever the equation names is added to them. Every structure has that same count, which stay whole on the slab but are arranged anew, and its energy is taken against the layer alone, as its own search arranged it, which needn't be the lowest way. What is added can squeeze the spectators into the rest of a small cell, which can cost more than on a wide face at this coverage. Only a metal atom that is added, bare or in a complex, may bond to spectators, and not if one of its ligands is their like. Any other bond to one counts as another species, and so as another step. Whether such a layer would form, or last at a process's temperature, isn't tested here.", "the_layer_alone_in_rev-vdW-DF2": {"copies_by_their_bonds": {"C to 3 Ru": 4, "C to 1 Ru": 2, "C to 2 Ru": 1}}, "known_errors": ["Against 9 binding energies of H, O and small molecules on Ru, Rh and Ir, derived from measurements, the mean absolute error was 0.33 eV (29% of the mean size) in rev-vdW-DF2, 0.49 (43%) in r²SCAN+rVV10, 0.33 (29%) in optB88-vdW and 0.29 (25%) in RPBE. In rev-vdW-DF2, all of them were too strong. RPBE's error is mostly that of NH₃ and two alkanes, which it binds too weakly or not at all. In rev-vdW-DF2, 7 differences between them of over 0.2 eV (0.61 on average) were 25% off, and 100% had the right sign. So rev-vdW-DF2 missed our pass mark (0.2 eV and 25%, with differences under 50% off and 85% right in sign). Trends between faces are barely tested. No measured case had a halogen, a precursor or a large ligand, or was on Mo or a compound.", "That check is of clean faces. Among spectators only two values were checked, water's binding among O on Ru and CO's barrier to burning among O on Rh (with 0.44 of a layer, against the measured 0.5), and the mean absolute error was 0.18 eV (20% of the mean size) in rev-vdW-DF2, 0.33 (37%) in r²SCAN+rVV10, 0.18 (21%) in optB88-vdW and 0.27 (30%) in RPBE. These are too few for a pass.", "A lower arrangement may exist. A fragment that is no step's reactant has seldom had such a start.", "Of 161 random states and tops on covered faces, a search twice as long from another seed found one lower by over 0.1 eV for 29 (18%), by 1.12 eV at most, and only a higher one for 25. It found one for 1 of the 2 that had none.", "In 14 random cases with no spin in the narrower cells, VASP's r²SCAN+rVV10 gave the saddles' heights over their two ends within 0.008 eV of this program's on average (1.0% of their mean size), and 0.04 eV at worst."], "search": "The learned potential PET-MAD relaxed 72 starts, and then 32 changes to the lowest. Some were set aside, as a spectator broke up (19 starts). Another learned potential relaxed the lowest again. DFT relaxed 5 of the proposed structures.", "reaction": "CH4(g) → CH2* + H2(g)", "its_energy_eV": {"covered": {"rev-vdW-DF2": 1.07, "r²SCAN+rVV10": 1.07, "optB88-vdW": 1.11, "RPBE": 1.71, "range": "0.64 eV, 52% of their mean size (0.04 eV without RPBE)", "signs": "agree"}, "clean": {"rev-vdW-DF2": 0.4, "r²SCAN+rVV10": 0.37, "optB88-vdW": 0.51, "RPBE": 0.94}}, "rise_from_the_clean_face_eV": {"rev-vdW-DF2": 0.67, "r²SCAN+rVV10": 0.7, "optB88-vdW": 0.61, "RPBE": 0.77, "range": "0.16 eV, 23% of their mean size (0.09 eV without RPBE)", "signs": "agree"}, "in_rev-vdW-DF2": {"bonded": "C to 3 Ru; H to 1 Ru", "bonded_on_the_clean_face": "C to 3 Ru; H to 1 Ru", "bonds_to_the_slab_Å": {"C1–Ru(s)": [2.06, 2.06, 2.15], "H2–Ru(s)": [1.78]}, "own_bonds_Å": {"C1–H2": 1.24, "C1–H3": 1.11}, "bader_charge_e": -0.45, "bader_charges_e": {"C1": -0.46, "H2": -0.03, "H3": 0.03}, "work_function_eV": {"the_layer_alone": 4.08, "with_it": 4.09}, "wavenumbers_cm-1": "333 452 545 548 760 838 1574 1815 2898", "to_the_nearest_spectators_Å": ["H2–H(l) 2.19", "H2–H(l) 2.40", "C1–C(l) 2.78"], "structure_Å": "C1 0.00 0.00 1.34; H2 1.00 -0.65 1.66; H3 -0.30 0.20 2.39; Ru(s) -1.36 -0.89 0.09; Ru(s) 0.06 1.59 0.05; Ru(s) 1.40 -0.83 -0.07; H(l) 2.26 0.89 2.57; H(l) 2.50 -2.30 2.54; C(l) -2.08 -1.76 1.92"}, "run_times": ["a search for a fragment's layers with the learned potential PET-MAD (120 atoms): 2,572 s on 16 vCPUs (AMD EPYC).", "anneals by molecular dynamics, and relaxations with a learned potential, and not DFT (92 atoms): 92 s on one shared H100.", "relaxations with a learned potential, and not DFT, 2 runs (92 to 95 atoms): 1 to 2 s each on one shared H100.", "rev-vdW-DF2 relaxation of a slab in our DFT code, 9 runs (92 to 95 atoms): 46 to 172 s each on 16 vCPUs (AMD EPYC, Intel Xeon).", "rev-vdW-DF2 single point on a slab in our DFT code, with a search for lower electronic states, 3 runs (92 to 95 atoms): 49 to 1,199 s each on 16 vCPUs (AMD EPYC, Intel Xeon).", "a search for a fragment's poses with the learned potential PET-MAD (67 atoms): 78 s on 16 vCPUs (AMD EPYC).", "a search for a fragment's poses among spectators with the learned potential PET-MAD (95 atoms): 459 s on 16 vCPUs (Intel Xeon).", "r²SCAN+rVV10 single point on a slab in our DFT code, with a search for lower electronic states, 2 runs (92 to 95 atoms): 120 to 401 s each on 16 vCPUs (AMD EPYC, Intel Xeon).", "optB88-vdW single point on a slab in our DFT code, with a search for lower electronic states, 2 runs (92 to 95 atoms): 42 to 104 s each on 16 vCPUs (AMD EPYC, Intel Xeon).", "RPBE single point on a slab in our DFT code, with a search for lower electronic states, 2 runs (92 to 95 atoms): 34 to 59 s each on 16 vCPUs (AMD EPYC, Intel Xeon).", "rev-vdW-DF2 force constants of an adsorbate by finite differences in our DFT code (95 atoms): 320 s on 16 vCPUs (Intel Xeon)."]}